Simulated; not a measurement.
{"step": "Ru(CH2CHCHCH2)(PhEt)* + O* → Ru(CH2CHCHCH)(PhEt)* + OH*", "abbreviations": {"PhEt": "ethylbenzene, C8H10"}, "face": "Ru(0001)", "about": "Part of a network of reactions for the thermal atomic layer deposition of Ru on itself. The slab was cut from the crystal at rev-vdW-DF2's lattice (a = 2.711, c = 4.276 Å), and is 6.4 Å thick, with its lowest 50% of atoms held. In rev-vdW-DF2's tests of this slab with Cl, CO and an adatom, a finer k-mesh than the energies' moved an energy of adsorption by up to 0.01 eV (0.5%), a wider cell (where the site was the same) by 0.01 eV (0.6%), and more held layers by 0.07 eV (3.3%), where the percentages are of those energies' mean size.", "method": "Plane-wave PAW DFT in our DFT code. rev-vdW-DF2 made the structures and vibrations, from starts that learned potentials proposed, and r²SCAN+rVV10, optB88-vdW and RPBE are single points on those structures. optB88-vdW is close kin to rev-vdW-DF2, so their agreement shows little, and RPBE has no dispersion, so it binds large fragments too weakly. A star marks what is adsorbed. Each fragment is alone in its cell on a clean face, where a film that grows is crowded and rough. Energies are electronic, with no zero-point energy unless they say so. The slab is Ru100, with its lowest 50 atoms held, in a cell of 1.59 nm² by 25 Å, with a dipole correction. Its k-mesh is 2×2 shifted for structures and 3×3 shifted for energies, which are extrapolated from a Gaussian smearing of 0.2 eV. Each energy had a search for lower electronic states. rev-vdW-DF2's also tested for a magnet, and the other methods have spin only where it found one. Wavenumbers are with the slab held still, so by the reduced mass the stretch of a bond to one of its atoms is too low, by up to about half where that atom is much the lighter. Reactants and products are each at their lowest found, and apart, from runs that aren't among those timed here. For a metal complex that any cycle doses, a whole silane, H2, O2, O3 and N2O, that is only among the forms in which it lands from the gas. Atoms count as bonded within 1.22 times the sum of their covalent radii plus 0.1 Å, and hollows of different stacking aren't told apart.", "search": "The learned potential PET-MAD began 18 scans and 40 guesses with the bonds half made, and refined the lowest, which it also tried at 24 other places. Another learned potential climbed from 32 copies of the lowest tops. A second search began from a low pose of Ru(CH2CHCHCH2)(PhEt)* that DFT had relaxed. DFT tried 4 of the lowest paths, and a lower one may exist. Moves between sites and conformers are taken to be faster than the step. One calculator jumped between all these structures, which is the likely cause of any warning on its trajectory's energy.", "known_errors": ["Against 15 barriers of small molecules on Ru, Rh, Ir and NiAl, derived from measurements (three are those of functionals that match molecular beams, one of them RPBE), the mean absolute error was 0.41 eV (46% of the mean size) in rev-vdW-DF2, 0.50 (55%) in r²SCAN+rVV10, 0.35 (39%) in optB88-vdW and 0.16 (18%) in RPBE. On average rev-vdW-DF2 put the 7 from the gas 0.56 eV (77%) too low, the 5 splittings on the surface 0.29 eV (31%) too low and the 3 recombinations 0.28 eV (22%) too high. In rev-vdW-DF2, 29 differences between them of over 0.2 eV (0.87 on average) were 58% off, and 86% had the right sign. So rev-vdW-DF2 missed our pass mark (0.2 eV and 25%, with differences under 50% off and 85% right in sign). RPBE met it. Trends between faces are barely tested. No measured case had a halogen, a precursor or a large ligand, or was on Mo or a silicide.", "In all 26 whole reactions that were checked against tabulated enthalpies (of metal halides, carbonyls and RuO₄), all four methods put the way from the gaseous precursor to the film too far uphill, by a mean 1.6 to 1.9 eV a molecule (47% to 57% of the mean size). Their spread doesn't show this error, and how it's shared among the steps is unknown.", "A random 162 steps were searched again on PET-MAD alone, about three times as hard and from another seed. In rev-vdW-DF2 its top was over 0.1 eV lower (about 14% of a typical barrier) in 24, and that much higher in 11. Only 10 of the lower ones were converged saddles that lead to the products, and those were at most 0.5 eV lower.", "As a test of the program alone, VASP made r²SCAN+rVV10 single points on the same structures for 1099 steps of smaller fragments without spin. Its barriers differed from our DFT code's by a mean 0.004 eV (0.6% of their mean size), and by at most 0.03."], "outcome": "The top is a saddle that was converged on DFT's forces, with a negative curvature along its mode. DFT relaxations from its two sides gave the structures before and after it. Those could stop at 0.05 eV/Å, so either may be a shelf and no true minimum.", "top_above_the_reactants_eV": {"rev-vdW-DF2": 1.69, "r²SCAN+rVV10": 1.74, "optB88-vdW": 1.86, "RPBE": 2.22, "range": "0.53 eV, 28% of their mean size (0.17 eV without RPBE)"}, "reaction_energy_eV": {"rev-vdW-DF2": 0.01, "r²SCAN+rVV10": 0.04, "optB88-vdW": -0.01, "RPBE": -0.14, "range": "0.18 eV, of values near zero (0.05 eV without RPBE)", "signs": "differ, but only by RPBE's"}, "rates": {"about": "By transition-state theory, at kT/h over the highest in free energy of the top and the two sides, with no tunnelling, diffusion or count of equivalent paths. Where two fragments meet, a constant is per site, and is to be multiplied by both coverages. The adsorbate's atoms vibrate harmonically on a rigid slab, with imaginary modes and those under 50 cm⁻¹ raised to that, which understates the entropy of what is loosely bound.", "°C": [200, 300, 400], "forward": {"rev-vdW-DF2_zero_point_change_to_the_top_eV": -0.26, "rev-vdW-DF2_prefactor_over_the_top_at_300_°C_per_s": "4.5e+11", "log10_rate_constant_per_s": {"rev-vdW-DF2": [-3.7, -1.0, 1.0], "r²SCAN+rVV10": [-4.1, -1.4, 0.6], "optB88-vdW": [-5.4, -2.4, -0.3], "RPBE": [-9.2, -5.6, -3.0], "range": [5.5, 4.6, 4.0], "range_without_RPBE": [1.7, 1.4, 1.3]}}, "backward": {"rev-vdW-DF2_zero_point_change_to_the_top_eV": -0.29, "rev-vdW-DF2_prefactor_over_the_top_at_300_°C_per_s": "3.7e+11", "log10_rate_constant_per_s": {"rev-vdW-DF2": [-3.4, -0.8, 1.1], "r²SCAN+rVV10": [-3.5, -0.9, 1.0], "optB88-vdW": [-5.2, -2.3, -0.2], "RPBE": [-10.5, -6.6, -3.9], "range": [7.1, 5.8, 5.0], "range_without_RPBE": [1.8, 1.5, 1.3]}}}, "in_rev-vdW-DF2": {"apart": {"Ru(CH2CHCHCH2)(PhEt)*": "Ru to 3 Ru; C to 1 Ru (×6)", "O*": "O to 3 Ru", "Ru(CH2CHCHCH)(PhEt)*": "Ru to 3 Ru; C to 2 Ru; H to 1 Ru; C to 1 Ru (×2)", "OH*": "O to 3 Ru"}, "along_the_path": {"before": {"eV_against_the_top_on_the_structures_mesh": -0.88, "parting_C9–H11_Å": 1.15, "forming_H11–O30_Å": 2.72, "bonded": "Ru to 4 Ru; C to 3 Ru; H to 1 Ru (×3); C to 1 Ru (×4); C to 2 Ru; O to 3 Ru"}, "top": {"eV_against_the_top_on_the_structures_mesh": 0.0, "parting_C9–H11_Å": 1.36, "forming_H11–O30_Å": 1.35, "bonded": "Ru to 4 Ru; C to 2 Ru (×2); H to 1 Ru; C to 1 Ru (×4); O to 2 Ru"}, "after": {"eV_against_the_top_on_the_structures_mesh": -0.78, "parting_C9–H11_Å": 3.37, "forming_H11–O30_Å": 0.97, "bonded": "Ru to 4 Ru; C to 3 Ru; H to 1 Ru; C to 1 Ru (×4); C to 2 Ru; O to 3 Ru"}}, "at_the_top": {"bonds_to_the_slab_Å": {"Ru1–Ru(s)": [2.44, 2.51, 2.91, 2.95], "C2–Ru(s)": [2.22, 2.27], "H4–Ru(s)": [1.85], "C9–Ru(s)": [2.21], "C19–Ru(s)": [2.4], "C24–Ru(s)": [2.39], "C26–Ru(s)": [2.16], "C28–Ru(s)": [2.29, 2.38], "O30–Ru(s)": [2.01, 2.04]}, "own_bonds_Å": {"C2–H4": 1.19, "Ru1–C5": 2.2, "C2–C5": 1.49, "Ru1–C7": 2.16, "C5–C7": 1.42, "Ru1–C9": 2.22, "C7–C9": 1.44, "C9–H11": 1.36, "C12–C16": 1.52, "C16–C19": 1.52, "Ru1–C20": 2.11, "C19–C20": 1.46, "Ru1–C22": 2.18, "C20–C22": 1.45, "C22–C24": 1.46, "C24–C26": 1.43, "C19–C28": 1.45, "C26–C28": 1.47}, "bader_charge_e": -1.31, "bader_charges_e": {"Ru1": 0.43, "C2": -0.27, "C5": -0.09, "C7": -0.09, "C9": -0.39, "C12": 0.03, "C16": 0.05, "C19": -0.07, "C20": -0.11, "C22": -0.09, "C24": -0.08, "C26": -0.12, "C28": -0.19, "O30": -0.9}, "work_function_eV": {"clean": 5.29, "with_it": 4.17}, "d_band_centre_of_the_bonded_atoms_when_clean_eV": -1.46, "largest_move_of_a_slab_atom_Å": 0.23, "wavenumbers_cm-1": "1405i 67 87 94 99 121 131 135 167 183 186 222 225 238 267 286 297 305 341 362 362 399 402 414 417 485 523 527 536 556 583 620 709 709 732 733 749 790 801 827 843 873 889 898 901 951 962 988 1026 1029 1052 1066 1073 1102 1112 1124 1126 1185 1204 1204 1229 1280 1285 1310 1324 1344 1348 1353 1374 1379 1392 1395 1410 1423 1428 2060 2561 2622 2751 2783 2881 2953 2958 2969 3007 3015 3019 3032 3037 3063", "structure_Å": "Ru1 0.00 0.00 1.96; C2 2.70 -1.01 1.79; H3 3.68 -0.51 2.04; H4 2.99 -2.17 1.83; C5 1.79 -0.81 2.95; H6 2.22 -0.21 3.76; C7 0.64 -1.58 3.29; H8 0.31 -1.56 4.34; C9 -0.21 -2.19 2.29; H10 -1.19 -2.48 2.70; H11 0.14 -3.43 1.85; C12 2.55 2.76 3.25; H13 2.84 2.21 2.32; H14 3.39 3.42 3.51; H15 2.46 2.00 4.04; C16 1.27 3.54 3.05; H17 0.99 4.03 4.01; H18 1.46 4.38 2.34; C19 0.06 2.76 2.58; C20 -0.32 1.57 3.33; H21 0.20 1.38 4.28; C22 -1.61 0.96 3.07; H23 -1.96 0.19 3.76; C24 -2.67 1.74 2.44; H25 -3.69 1.45 2.66; C26 -2.41 3.10 2.10; H27 -3.15 3.88 2.33; C28 -1.01 3.52 1.96; H29 -0.83 4.64 2.01; O30 0.15 -4.75 1.56; Ru(s) 0.11 2.33 0.23; Ru(s) 1.65 -0.09 0.06; Ru(s) 0.05 -2.30 0.10; Ru(s) -1.39 -0.09 -0.04; Ru(s) 2.85 -2.40 0.00; Ru(s) -2.66 2.29 0.11; Ru(s) -1.21 4.70 0.01; Ru(s) -1.23 -4.77 0.07; Ru(s) 1.50 -4.80 0.08"}}, "notes": ["Whatever has over nine atoms other than H is in a wider cell than the rest. Each energy is taken against its own cell's clean slab."], "doubts": ["Some of these results are doubtful; see the notes after them."], "notes_on_the_results": {"doubts": ["Ru(CH2CHCHCH2)(PhEt)* is 0.16 eV higher in rev-vdW-DF2 in the lowest pose found with no bond past the usual limit."]}, "run_times": ["a search for a fragment's poses with the learned potential PET-MAD (129 atoms): 1,349 s on 16 vCPUs (AMD EPYC).", "a search for a step's saddles with the learned potential PET-MAD, 2 runs (130 atoms): 2,576 to 3,557 s each on 16 vCPUs (AMD EPYC, Intel Xeon).", "rev-vdW-DF2 search for a saddle and its ends in our DFT code, with the learned potential PET-MAD choosing the steps, 3 runs (130 atoms): 1,841 to 3,763 s each on 16 vCPUs (AMD EPYC, Intel Xeon).", "rev-vdW-DF2 relaxation of a slab in our DFT code (100 atoms): 82 s on 16 vCPUs (AMD EPYC).", "rev-vdW-DF2 single point on a slab in our DFT code, with a search for lower electronic states, 2 runs (100 atoms): 47 to 779 s each on 16 vCPUs (AMD EPYC).", "r²SCAN+rVV10 single point on a slab in our DFT code, with a search for lower electronic states, 2 runs (100 to 130 atoms): 266 to 542 s each on 16 vCPUs (AMD EPYC).", "optB88-vdW single point on a slab in our DFT code, with a search for lower electronic states, 2 runs (100 to 130 atoms): 78 to 188 s each on 16 vCPUs (AMD EPYC).", "RPBE single point on a slab in our DFT code, with a search for lower electronic states, 2 runs (100 to 130 atoms): 54 to 162 s each on 16 vCPUs (AMD EPYC).", "searches for saddles and their ends with a learned potential, and not DFT (130 atoms): 19 s on one shared H100.", "a run of our DFT code that needed more memory (130 atoms): 871 s on 16 vCPUs (AMD EPYC).", "rev-vdW-DF2 single point on a slab in our DFT code, with a search for lower electronic states (130 atoms): 358 s on 32 vCPUs (AMD EPYC).", "rev-vdW-DF2 force constants of an adsorbate by finite differences in our DFT code, 5 runs (130 atoms): 1,471 to 2,282 s each on 16 vCPUs (AMD EPYC)."]}